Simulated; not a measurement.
{"formula": "Li5Ni4MnO10", "space_group": "P-1", "property": "Bader charges", "method": {"name": "r²SCAN+U (U = 2.4 eV on Ni and 1.7 eV on Mn), with Bader's analysis of the density", "program": "our DFT code", "known_error": "In our tests on over 100 crystals, our DFT code's and VASP's mean charges of an element differed by 0.01 e in the median, and by about 0.3 e at most, in perchlorates, where our DFT code's match a calculation with all the electrons."}, "notes": ["Sites are numbered by element in the order of the structure's list, and are given only where an element's atoms differ by 0.05 e or more.", "A Bader charge is not an oxidation state: in a salt it's usually smaller, and in an alloy it also counts how the atoms share the space.", "Our own script averages the atoms' charges, and gives any maximum of the density on a bond between two like atoms of a non-metal or metalloid to those atoms.", "The remaining notes are on the crystal's structure and ground state.", "In our tests on oxides, the gap in r²SCAN with a U missed measured ones by 0.5 eV on average, and was about as often too wide as too narrow.", "r²SCAN+U can choose the wrong magnetic order, or give one to a crystal that really has none.", "With a U, an order of the d orbitals can distort a crystal far more than it really does."], "values": {"mean_charges_e": {"Li": 0.9, "Ni": 1.39, "Mn": 1.98, "O": -1.21}, "charges_of_unlike_sites_e": {"Ni1": 1.43, "Ni2": 1.28, "Ni3": 1.42, "Ni4": 1.43, "O1": -1.22, "O2": -1.17, "O3": -1.23, "O4": -1.18, "O5": -1.21, "O6": -1.24, "O7": -1.19, "O8": -1.2, "O9": -1.2, "O10": -1.21}, "mean_basin_volumes_Å3": {"Li": 2.9, "Ni": 7.6, "Mn": 6.6, "O": 11.8}}, "structure": {"cell": {"a": 5.758, "b": 7.651, "c": 9.92, "alpha": 72.09, "beta": 74.98, "gamma": 55.25}, "sites": [["Li", "2i", 0.2429, 0.4052, 0.3957], ["Li", "2i", 0.2473, 0.2077, 0.1907], ["Li", "2i", 0.2566, 0.5924, 0.6081], ["Li", "2i", 0.2574, 0.7906, 0.8091], ["Li", "2i", 0.2617, 0.0026, 0.9943], ["Ni", "2i", 0.2436, 0.596, 0.1005], ["Ni", "2i", 0.246, 0.7974, 0.2969], ["Ni", "2i", 0.2531, 0.2048, 0.7017], ["Ni", "2i", 0.2545, 0.4045, 0.8986], ["Mn", "2i", 0.2517, 0.0004, 0.4999], ["O", "2i", 0.0125, 0.9074, 0.6302], ["O", "2i", 0.0179, 0.1249, 0.8405], ["O", "2i", 0.0212, 0.499, 0.7589], ["O", "2i", 0.0234, 0.6815, 0.9554], ["O", "2i", 0.0296, 0.2739, 0.5546], ["O", "2i", 0.4741, 0.5046, 0.2409], ["O", "2i", 0.4823, 0.3166, 0.0414], ["O", "2i", 0.4851, 0.1239, 0.8445], ["O", "2i", 0.4901, 0.0914, 0.3676], ["O", "2i", 0.4976, 0.7251, 0.443]], "relaxed_in": "r²SCAN+U (U = 2.4 eV on Ni and 1.7 eV on Mn)", "starting_structure": "a calculated one from the Materials Project"}, "ground_state": {"method": "r²SCAN+U", "program": "our DFT code", "energy_above_hull_meV_per_atom": 26, "magnetic_order": "ferromagnetic"}, "notes_on_the_results": {"notes": ["The remaining notes are on the crystal's structure and ground state.", "The crystal's relaxation began in space group P-1 with 20 atoms in the primitive cell, and didn't keep that symmetry."]}, "run_times": {"this_property": ["Our DFT code, r²SCAN+U single point with Bader charges (80 atoms, 384 k-points, spin-polarised): 54 min on 32 vCPUs (Intel Xeon)."]}}